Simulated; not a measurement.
{"formula": "TaCrP4", "space_group": "Cm", "property": "magnetic ground state among collinear orders", "method": {"name": "r²SCAN", "program": "dft", "known_error": "On metals of V to Ni other than oxides and halides in our tests, it told rightly whether a magnet has a net moment or is an antiferromagnet in 82 of 96, made strong magnets' net moments 14% too large on average, and gave moments to 13 of 22 that have no magnetic order. Its competing phases and elements may have used any of our builds. Put on one zero, their energies agreed within 0.13 meV per atom in nine of ten, but about one magnetic run in fifty ended in another state."}, "notes": ["The moments are spins alone, and a site's is that within a sphere whose radius is about 0.4 of its atom's shortest bond.", "A label such as P1 counts that element's sites, in the structure's order.", "The values with spin–orbit coupling rest on a further run, with no atom moved and the spins started along c. All the others leave it out.", "r²SCAN puts the magnetic metals Cr, Fe and Co too low in energy beside many of their compounds, so one that has been made can seem unstable, most of all where that element is among its competing phases.", "Plain r²SCAN's moments in the antiferromagnetic metals that we tested were about right where the measured ones are large, but 1 to 2 μB too high where those are about 2 μB or less. Plain r²SCAN also gives moments, small or large, to many metals that have no magnetic order."], "caution": "Some of these results are doubtful; see the notes after them.", "values": {"magnetic_order": "antiferromagnetic", "kind_of_order_is_decided_in_this_method": true, "net_moment_μB_per_formula_unit": 0.0, "site_moments_μB": {"Ta": [0.04, -0.04], "Cr": [1.53, -1.53, 1.47, -1.47], "P1": [0.04, -0.04, 0.0], "P2": [0.03, -0.03], "P3": [0.03, -0.03], "P4": [0.06, -0.06, 0.0]}, "with_spin_orbit": {"sizes_of_spin_moments_μB": {"Cr": 1.5}}, "without_it_on_the_same_k_points": {"sizes_of_spin_moments_μB": {"Cr": 1.5}}, "list_of_orders": [{"order": "parallel spins (1.0 μB on Cr)", "energy_meV_per_magnetic_atom": 0}, {"order": "spins opposed in none of the Cr–Cr pairs at 3.18 Å, none at 4.54 Å and all at 6.64 Å (0.9 μB on Cr)", "energy_meV_per_magnetic_atom": 7.7}, {"order": "spins opposed in none of the Cr–Cr pairs at 3.18 Å, half at 4.54 Å and none at 6.64 Å (0.8 to 1.5 μB on Cr)", "energy_meV_per_magnetic_atom": 14.5}, {"order": "spins opposed in none of the Cr–Cr pairs at 3.18 Å, all at 4.54 Å and none at 6.64 Å (1.1 μB on Cr)", "energy_meV_per_magnetic_atom": 17.8}, {"order": "the ground state's order (spins opposed in half of the Cr–Cr pairs at 3.18 Å, 3/4 at 4.54 Å and 1/4 at 6.64 Å)", "energy_meV_per_magnetic_atom": 25}, {"order": "spins opposed in all of the Cr–Cr pairs at 3.18 Å, half at 4.54 Å and half at 6.64 Å", "energy_meV_per_magnetic_atom": 26}]}, "structure": {"cell": {"a": 8.54, "b": 3.241, "c": 7.303, "beta": 119.45}, "sites": [["Ta", "2a", 0, 0, 0], ["Cr", "2a", 0.3192, 0, 0.4042], ["P", "2a", 0.0097, 0, 0.6548], ["P", "2a", 0.2896, 0, 0.7139], ["P", "2a", 0.5634, 0, 0.3045], ["P", "2a", 0.7624, 0, 0.1138]], "relaxed_in": "r²SCAN", "starting_structure": "a calculated one from the Open Quantum Materials Database"}, "ground_state": {"method": "r²SCAN", "program": "dft", "energy_above_hull_meV_per_atom": 112}, "notes_on_the_results": {"notes": ["By their coarse meshes of k-points, the list's energies can be several meV off.", "Spins are opposed in half of the Cr–Cr pairs at 3.24 Å and in 3/4 at 4.57 Å.", "This is the lowest state found from 14 collinear starts. The list's distances and energies, per Cr, are from rougher runs with fewer k-points, on the structure relaxed from parallel spins. With the two compared states relaxed and with the full k-points, this state lies 17.9 meV per Cr below parallel spins. The list leaves out further states, from +26 up.", "In its magnetic order, a distortion shifts atoms by up to 0.07 Å, which is averaged out in the structure that is given."]}}